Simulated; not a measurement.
{"material": "amorphous SiO₂/largely crystalline HfO₂ with an oxide layer of 75% Na and 25% Ga", "family": "dipole layers between amorphous silica and largely crystalline hafnia", "design": {"dopant": "Ga", "codopant": "Na", "share": 75}, "added_cations_1e14_per_cm2": {"Ga": 1.81, "Na": 5.44}, "method": "Learned potentials made this structure. NEP89 quenched the two films, and PET-MAD relaxed them, and then, with every mass set to 25 u, melted the middle of the stack at 5000 K, held it at 3200 K for 4.5 ps, cooled it to 1400 K in 9 ps and then to 100 K, and relaxed it. r²SCAN at 500 eV (PAW, Γ point, dipole correction) then relaxed it for up to 12 steps, towards 0.12 eV/Å. Atoms tagged 0 stayed where the potentials put them, and those tagged 2 moved as one body. The undoped stacks' and crystalline oxides' values were calculated beforehand in the DFT code, with the same PAW files. A threshold shift is the vacuum step of a blank, which is the same stack with a layer of HfO₂, less this stack's.", "check_against_measurements": "This method missed its check: for six elements, differences between mean shifts were 0.32 V off, where 0.25 was allowed and predicting no change gives 0.44. That supports a large change's direction, and not its size. The other quantities are unchecked. No measured shift was compared for Ga. No measured shift was compared for Na.", "limits": "There is no silicon channel, gate metal or fixed charge, and the layer was put at the interface by hand. The potentials have no explicit long-range electrostatics. PET-MAD's energies favour large dipoles more than r²SCAN's do, so it probably exaggerates differences between layers. The slab's free faces can set its gap. The melt's height is fixed by an assumed volume for each oxide, which the added thickness mostly repeats.", "note": "This is one small glass. Its step scatters from glass to glass by 0.6 to 1.2 V, depending on the layer, so only the mean of many is a prediction. A state's shares are as the DFT code divides it among the atoms, and another division would give other shares.", "zero_of_the_shifts": "The blank only adds HfO₂ to HfO₂, which should shift nothing, yet its vacuum step lies 0.26 ± 0.05 V from that of the stack with no layer, for an unknown cause. So the zero of these shifts is unsure by about that much, and those from the blank were mostly more negative than the measured ones.", "threshold_shift_of_all_cells_V": {"mean": -1.174, "standard_error": 0.081, "cells": 125, "mean_from_the_stack_with_no_layer": -0.91}, "r2SCAN": {"vacuum_step_hafnia_less_silica_eV": -0.571, "slab_gap_eV": 3.609, "highest_filled_state_shares": {"O": 0.94, "Si": 0.0, "Hf": 0.06, "Na": 0.0, "Ga": 0.0}, "lowest_empty_state_shares": {"O": 0.45, "Si": 0.03, "Hf": 0.48, "Na": 0.02, "Ga": 0.02}, "threshold_shift_V": -0.988, "largest_force_left_eV_per_angstrom": 0.083, "dopants": {"Ga": {"effective_coordination_number": 4.18, "oxygen_bond_angstrom": 1.89, "share_of_its_oxygens_on_Si": 0.33, "share_of_its_oxygens_on_Hf": 0.78}, "Na": {"effective_coordination_number": 3.5, "oxygen_bond_angstrom": 2.307, "share_of_its_oxygens_on_Si": 0.82, "share_of_its_oxygens_on_Hf": 0.29}}, "Si_O_Si_bridges": 41, "oxygens_on_one_Si": 14, "O_O_bonds": 0}, "structure_from_the_learned_potentials": {"cell_angstrom": [10.5, 10.5, 28.0], "elements": "O O Si O O O O Si Si O O Si O O O Si O O Si Si Si O O Si O O O Si O O Si Si O O O O O Si Si O O O Si Si O O Si O O Si O O O O O O O O O Si O Si Si O O O O Si Si O O Si O Hf O Hf O Hf Hf O O Hf Hf O O O O Hf O O O O O O O Hf O Hf O Hf O Hf O O Hf O O Hf O O O Hf O Hf O O O O O Hf O O O Hf O O O O Hf Hf O Hf Hf Hf O O O Hf O O O O O Hf Na O Na O O O O Na Na Ga Na Ga Na O", "tags": "01110100010100111001001000001100110001001010111011101010000110101111011111221112112122221122211211111212211122222222111112111212122112122221122211111111111111", "positions_angstrom": [[2.293, 9.936, 7.063], [8.146, 0.566, 9.48], [9.44, 6.278, 10.666], [1.916, 8.263, 11.356], [10.026, 10.475, 7.268], [7.667, 1.507, 14.451], [7.614, 9.796, 5.96], [3.198, 8.731, 6.469], [0.568, 2.601, 8.536], [4.702, 2.321, 13.273], [9.346, 1.275, 5.171], [5.014, 9.07, 10.729], [1.461, 1.271, 8.544], [9.196, 4.045, 5.303], [7.094, 4.212, 12.869], [6.664, 6.545, 9.569], [1.912, 6.743, 13.269], [6.15, 9.936, 8.115], [1.002, 10.329, 7.963], [7.463, 4.189, 11.319], [3.392, 6.002, 7.345], [3.493, 7.612, 7.622], [5.83, 0.228, 15.611], [0.441, 7.893, 5.669], [5.853, 1.203, 6.153], [0.282, 7.858, 7.31], [1.754, 5.787, 7.412], [6.083, 5.442, 6.611], [8.196, 7.041, 9.942], [5.84, 0.032, 10.561], [0.398, 6.431, 8.121], [9.341, 2.633, 6.092], [2.385, 5.75, 10.762], [3.626, 3.532, 10.947], [2.081, 8.043, 5.397], [0.166, 2.857, 6.994], [4.703, 9.292, 5.987], [2.876, 4.468, 9.804], [6.062, 10.117, 6.499], [10.09, 9.16, 5.087], [1.427, 5.529, 15.424], [6.029, 2.026, 8.614], [1.489, 7.006, 14.818], [9.2, 10.286, 5.863], [1.013, 9.41, 9.291], [1.58, 3.724, 9.186], [2.139, 9.589, 10.463], [9.614, 5.577, 7.525], [9.371, 1.028, 11.802], [3.641, 3.535, 12.696], [9.825, 2.532, 9.527], [6.267, 6.156, 8.054], [2.117, 3.195, 13.257], [4.55, 5.86, 6.144], [3.67, 9.384, 9.855], [10.116, 6.56, 5.157], [7.469, 5.895, 5.837], [5.995, 3.833, 6.614], [8.076, 2.392, 7.072], [6.577, 0.558, 9.208], [4.953, 8.746, 12.262], [9.087, 5.544, 5.948], [8.838, 1.677, 10.492], [3.85, 4.76, 8.315], [2.164, 0.382, 11.326], [2.794, 7.808, 15.39], [5.711, 7.751, 10.019], [1.471, 6.784, 11.723], [6.465, 2.39, 7.097], [6.428, 5.224, 10.526], [0.218, 6.426, 9.664], [7.327, 0.759, 15.869], [4.593, 8.513, 18.032], [8.228, 0.528, 18.726], [4.616, 0.55, 20.903], [8.108, 1.812, 22.482], [2.641, 0.426, 14.361], [1.081, 5.728, 18.811], [3.236, 3.403, 17.962], [6.354, 2.963, 22.911], [2.91, 4.77, 19.369], [4.049, 1.23, 15.203], [9.854, 4.398, 21.38], [9.9, 1.793, 18.483], [4.615, 5.8, 20.898], [9.861, 0.522, 22.856], [1.104, 0.555, 20.899], [4.61, 7.06, 22.479], [4.962, 2.247, 18.149], [5.842, 3.489, 15.534], [9.863, 8.213, 22.909], [8.111, 8.528, 21.096], [4.612, 8.527, 21.091], [6.42, 10.244, 19.178], [7.411, 1.767, 17.214], [4.608, 1.812, 22.482], [4.721, 5.035, 17.486], [4.678, 6.584, 18.851], [8.375, 10.147, 16.611], [6.4, 3.605, 17.446], [2.48, 1.823, 18.818], [1.105, 1.813, 22.481], [1.233, 4.098, 17.532], [1.105, 3.279, 21.089], [1.107, 7.063, 22.476], [2.753, 9.798, 19.291], [4.158, 4.911, 13.234], [1.43, 3.614, 15.137], [6.364, 0.522, 22.854], [4.608, 3.274, 21.087], [2.857, 5.77, 22.841], [9.86, 9.65, 21.383], [8.103, 5.806, 20.899], [2.856, 4.393, 21.377], [8.105, 3.278, 21.091], [1.099, 5.803, 20.896], [8.285, 4.399, 17.248], [2.517, 7.042, 18.238], [6.514, 7.043, 19.11], [9.609, 8.367, 16.872], [3.556, 0.164, 16.916], [2.858, 8.21, 22.907], [3.102, 2.912, 15.972], [4.518, 0.267, 18.694], [9.836, 4.628, 19.267], [6.358, 5.77, 22.855], [8.095, 7.199, 16.979], [6.358, 8.212, 22.913], [2.795, 8.743, 17.159], [6.363, 9.645, 21.385], [8.116, 0.555, 20.901], [1.018, 0.475, 18.784], [8.163, 5.994, 18.649], [6.356, 4.397, 21.382], [6.616, 4.46, 19.268], [9.855, 2.964, 22.909], [2.858, 0.521, 22.85], [8.109, 7.06, 22.483], [2.857, 2.962, 22.907], [0.932, 9.618, 17.285], [9.715, 9.792, 19.207], [1.11, 8.53, 21.085], [9.854, 5.771, 22.851], [2.861, 9.646, 21.382], [3.054, 9.112, 13.282], [10.317, 6.771, 11.933], [4.542, 5.496, 15.272], [8.942, 4.807, 11.028], [0.134, 7.792, 15.249], [10.303, 2.814, 15.739], [7.524, 2.674, 10.783], [0.854, 1.115, 12.864], [5.058, 6.49, 12.157], [6.479, 2.915, 13.955], [7.539, 10.484, 12.631], [9.872, 3.391, 17.485], [3.803, 1.404, 10.257], [10.139, 7.08, 18.387]]}, "structure_after_r2SCAN": {"cell_angstrom": [10.5, 10.5, 28.0], "elements": "O O Si O O O O Si Si O O Si O O O Si O O Si Si Si O O Si O O O Si O O Si Si O O O O O Si Si O O O Si Si O O Si O O Si O O O O O O O O O Si O Si Si O O O O Si Si O O Si O Hf O Hf O Hf Hf O O Hf Hf O O O O Hf O O O O O O O Hf O Hf O Hf O Hf O O Hf O O Hf O O O Hf O Hf O O O O O Hf O O O Hf O O O O Hf Hf O Hf Hf Hf O O O Hf O O O O O Hf Na O Na O O O O Na Na Ga Na Ga Na O", "tags": "01110100010100111001001000001100110001001010111011101010000110101111011111221112112122221122211211111212211122222222111112111212122112122221122211111111111111", "positions_angstrom": [[2.293, 9.936, 7.063], [8.131, 0.564, 9.485], [9.443, 6.255, 10.668], [1.887, 8.26, 11.343], [10.026, 10.475, 7.268], [7.574, 1.607, 14.461], [7.614, 9.796, 5.96], [3.198, 8.731, 6.469], [0.568, 2.601, 8.536], [4.631, 2.366, 13.266], [9.346, 1.275, 5.171], [4.998, 9.064, 10.727], [1.461, 1.271, 8.544], [9.196, 4.045, 5.303], [7.066, 4.241, 12.858], [6.666, 6.543, 9.571], [1.894, 6.806, 13.292], [6.15, 9.936, 8.115], [1.002, 10.329, 7.963], [7.45, 4.185, 11.314], [3.392, 6.002, 7.345], [3.493, 7.612, 7.622], [5.729, 0.298, 15.562], [0.441, 7.893, 5.669], [5.853, 1.203, 6.153], [0.282, 7.858, 7.31], [1.754, 5.787, 7.412], [6.083, 5.442, 6.611], [8.199, 7.026, 9.952], [5.81, 0.037, 10.554], [0.398, 6.431, 8.121], [9.341, 2.633, 6.092], [2.366, 5.751, 10.76], [3.596, 3.524, 10.934], [2.081, 8.043, 5.397], [0.166, 2.857, 6.994], [4.703, 9.292, 5.987], [2.862, 4.476, 9.802], [6.062, 10.117, 6.499], [10.09, 9.16, 5.087], [1.321, 5.568, 15.388], [6.029, 2.026, 8.614], [1.4, 7.061, 14.826], [9.2, 10.286, 5.863], [1.01, 9.407, 9.281], [1.566, 3.736, 9.173], [2.132, 9.578, 10.457], [9.614, 5.577, 7.525], [9.344, 1.038, 11.813], [3.582, 3.572, 12.677], [9.818, 2.519, 9.519], [6.267, 6.156, 8.054], [2.05, 3.257, 13.229], [4.55, 5.86, 6.144], [3.658, 9.356, 9.843], [10.116, 6.56, 5.157], [7.469, 5.895, 5.837], [5.995, 3.833, 6.614], [8.076, 2.392, 7.072], [6.565, 0.557, 9.211], [4.934, 8.751, 12.262], [9.087, 5.544, 5.948], [8.826, 1.676, 10.492], [3.85, 4.76, 8.315], [2.16, 0.387, 11.297], [2.696, 7.852, 15.422], [5.725, 7.757, 10.024], [1.476, 6.783, 11.739], [6.465, 2.39, 7.097], [6.421, 5.216, 10.511], [0.207, 6.419, 9.658], [7.215, 0.837, 15.862], [4.444, 8.595, 18.057], [8.085, 0.616, 18.72], [4.463, 0.654, 20.893], [7.955, 1.915, 22.472], [2.574, 0.461, 14.315], [0.937, 5.814, 18.807], [3.078, 3.487, 17.934], [6.201, 3.066, 22.901], [2.755, 4.849, 19.356], [3.934, 1.287, 15.205], [9.701, 4.501, 21.37], [9.751, 1.884, 18.474], [4.462, 5.903, 20.888], [9.708, 0.625, 22.846], [0.952, 0.659, 20.888], [4.457, 7.163, 22.469], [4.812, 2.328, 18.124], [5.695, 3.575, 15.519], [9.711, 8.316, 22.899], [7.958, 8.631, 21.086], [4.46, 8.63, 21.08], [6.277, 10.343, 19.18], [7.257, 1.839, 17.207], [4.456, 1.915, 22.472], [4.573, 5.106, 17.471], [4.532, 6.661, 18.841], [8.259, 10.229, 16.597], [6.242, 3.688, 17.436], [2.329, 1.908, 18.791], [0.953, 1.916, 22.471], [1.083, 4.187, 17.51], [0.952, 3.383, 21.079], [0.954, 7.166, 22.466], [2.597, 9.888, 19.277], [4.12, 4.954, 13.179], [1.281, 3.66, 15.09], [6.212, 0.625, 22.844], [4.455, 3.377, 21.077], [2.704, 5.874, 22.831], [9.708, 9.753, 21.372], [7.951, 5.909, 20.889], [2.704, 4.496, 21.367], [7.952, 3.382, 21.081], [0.947, 5.906, 20.886], [8.139, 4.476, 17.226], [2.364, 7.119, 18.226], [6.369, 7.104, 19.072], [9.494, 8.458, 16.864], [3.442, 0.236, 16.905], [2.705, 8.313, 22.897], [2.938, 2.963, 15.95], [4.379, 0.356, 18.695], [9.689, 4.714, 19.25], [6.206, 5.874, 22.845], [7.982, 7.285, 16.946], [6.205, 8.315, 22.902], [2.658, 8.828, 17.172], [6.211, 9.749, 21.375], [7.963, 0.658, 20.89], [0.872, 0.566, 18.779], [8.029, 6.088, 18.618], [6.204, 4.5, 21.372], [6.464, 4.531, 19.256], [9.703, 3.067, 22.899], [2.705, 0.624, 22.839], [7.957, 7.163, 22.473], [2.704, 3.065, 22.897], [0.798, 9.708, 17.275], [9.566, 9.882, 19.194], [0.957, 8.633, 21.075], [9.702, 5.875, 22.841], [2.708, 9.749, 21.372], [3.035, 9.107, 13.307], [10.323, 6.718, 11.941], [4.336, 5.548, 15.265], [8.935, 4.783, 11.017], [0.04, 7.842, 15.25], [10.162, 2.876, 15.724], [7.509, 2.672, 10.778], [0.846, 1.134, 12.83], [5.226, 6.509, 12.25], [6.372, 2.996, 13.964], [7.413, 10.626, 12.657], [9.733, 3.48, 17.467], [3.77, 1.414, 10.2], [10.0, 7.176, 18.39]]}, "run_times": ["melt and quench of 2 cells with the learned potential PET-MAD, 64 runs (158 atoms): 2,685 to 6,241 s each on 4 vCPUs (AMD EPYC, Intel Xeon).", "r²SCAN relaxation, 125 runs (158 atoms): 138 to 780 s each on 16 vCPUs (AMD EPYC, Intel Xeon).", "HSE06 single point, 4 runs (158 atoms): 514 to 1,085 s each on 16 vCPUs (AMD EPYC, Intel Xeon)."]}